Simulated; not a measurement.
{"formula": "K3Mo2O7Br", "space_group": "P6_3/mmc", "property": "lattice thermal conductivity", "of": {"temperature_K": 600}, "method": {"name": "the phonons' Boltzmann equation with three-phonon, four-phonon and isotope scattering, and wave-like tunnelling between branches, on forces from r²SCAN", "program": "The DFT code, phono3py 4.13 and FourPhonon 1.3, with our own scripts for the force constants", "known_error": "In our tests near 300 K, some in PBEsol, crystals that were too anharmonic for this method or had imaginary modes came out at 0.3 to 4 times the measured value."}, "notes": ["The crystal is taken as perfectly ordered, and any mixing of its elements on one kind of site, as in a solid solution, would usually lower the conductivity, and greatly if their masses differ widely.", "An element's sites are numbered in the order in which the structure lists them.", "Wavevectors q are in the reciprocal axes of the conventional cell.", "The remaining notes are on the crystal's structure and ground state.", "In a wide-gap oxide of Ti, V, Nb, Ta, Mo or W, the gap in r²SCAN is typically 0 to 15% below the measured edge of absorption, by our tests."], "caution": "Some of these results are doubtful; see the notes after them.", "values": {"conductivity_W_per_m_K": null}, "structure": {"cell": {"a": 5.997, "c": 15.626}, "sites": [["K", "2c", "1/3", "2/3", 0.25], ["K", "4f", "1/3", "2/3", 0.5409], ["Mo", "4e", 0, 0, 0.13], ["O", "2b", 0, 0, 0.25], ["O", "12k", 0.157, 0.314, 0.0917], ["Br", "2d", "1/3", "2/3", 0.75]], "relaxed_in": "r²SCAN", "starting_structure": "a calculated one from the Materials Project"}, "ground_state": {"method": "r²SCAN", "program": "dft", "energy_above_hull_meV_per_atom": 12, "magnetic_order": "none"}, "notes_on_the_results": {"notes": ["The conductivity isn't settled, since at 600 K the calculated widths of its phonons are on average 60.0% of their frequencies, counting none as over 100%, and we trust this perturbation theory only up to 8%. Without four-phonon scattering, whose calculated rates are unsure once they are so high, the mean width would be 16.4%. The fitted force constants give no imaginary phonon.", "The solution itself came to 0.78 W/(m K), as a mean over directions. That and the figures below may be far off, and count as no values. In our tests, crystals that were too anharmonic mostly came out at 0.4 to 0.9 times their measured conductivities, but CuI at 4 times. The force constants were fitted to the forces in 46 randomly displaced supercells, with Born charges found by perturbation theory with r²SCAN.", "By direction, the solution came to 0.84 W/(m K) in the plane of a and b, and 0.65 along c.", "The heat capacity is 2.05 MJ/(m³ K). In displacements as large as classical thermal motion's, the cubic forces are 23% of the harmonic ones. The strongest bonds set that figure, which says little of a loosely held atom. Over all the modes, most of which carry little heat, the phonons' widths are on average 60.0% of their frequencies, and would be 16.4% without four-phonon scattering. Four-phonon collisions make 66% of the scattering of those that carry the heat.", "Half of the heat is carried by phonons below 61 cm⁻¹, and nine tenths below 392, in a spectrum that reaches 972 and whose widest gap runs from 416 to 817. Half is carried by free paths of over 0.27 nm, in modes that hold 2.3% of the heat capacity. Half is carried by phonons that are faster than 1.7 km/s, and half by those that live longer than 0.16 ps. These medians follow whichever modes still carry the heat, so more scattering can raise them.", "By frequency, in steps of 100 cm⁻¹ from zero, the shares of the heat are 61, 7, 4, 19, 2, 0, 0, 0 and 6%, with 2% above 900. By branch, counted from the lowest at each wavevector, the first 6 carry 10, 12, 14, 4, 4 and 2%, and the other 72 together 54%.", "These are the 8 modes with the largest shares of the heat on this mesh of 243 wavevectors, each with its number of equivalent wavevectors, its frequency, speed and lifetime, and their joint share: branch 2 at q = (1/9, 0, 0), ×6, 13 cm⁻¹, 1.7 km/s, 2.9 ps, 6.4%; branch 3 at q = (1/9, 0, 0), ×6, 24 cm⁻¹, 3.2 km/s, 0.85 ps, 6.3%; branch 1 at q = (1/9, 0, 1/3), ×12, 17 cm⁻¹, 1.5 km/s, 0.93 ps, 2.8%; branch 4 at q = (1/9, 0, 1/3), ×12, 31 cm⁻¹, 2.0 km/s, 0.65 ps, 2.3%; branch 5 at q = (0, 0, 1/3), ×2, 35 cm⁻¹, 4.6 km/s, 0.36 ps, 2.2%; branch 53 at q = (2/9, 1/9, 1/3), ×24, 316 cm⁻¹, 2.1 km/s, 0.25 ps, 2.0%; branch 3 at q = (2/9, 1/9, 1/3), ×24, 40 cm⁻¹, 1.9 km/s, 0.28 ps, 1.9%; branch 3 at q = (2/9, 0, 1/3), ×12, 34 cm⁻¹, 2.0 km/s, 0.45 ps, 1.9%. The modes nearest Γ also stand for the longer waves that the mesh misses, so their shares, and those of the lowest frequencies, depend on the mesh. The four-phonon rates are sampled at random, so the lifetime and share of a mode that is scattered mostly that way can be far off.", "It would be 34% higher without four-phonon scattering, the same with one isotope of each element, and the same by relaxation times, which treat every collision as resisting the flow. Tunnelling between modes gives 93% of it, or 0.72 W/(m K), which is left out of the shares of the heat above. In grains of 100 nm, whose walls scatter every phonon, it is 0.78 W/(m K), or 100% as much. That includes 0.72 W/(m K) of tunnelling, which was calculated again with the walls' scattering added to the modes' widths. Of the heat in those grains, tunnelling aside, half is carried below 63 cm⁻¹ and nine tenths below 392, and the lowest three branches carry 36%. With tunnelling, the conductivity within such a grain is 0.84 W/(m K) along a, 0.84 along b and 0.65 along c. Tunnelling isn't calculated again for the mean values without four-phonon scattering and with one isotope of each element, but is held at 0.72 W/(m K).", "By the fitted force constants, the lowest optical mode at Γ is 34 cm⁻¹, moving the atoms mostly perpendicular to c, with 53% of its kinetic energy on Br, 20% on Mo and 18% on O; and the lowest mode of the waves that double the cell, at M, is 15 cm⁻¹, moving the atoms mostly perpendicular to c, with 45% of its kinetic energy on Br, 35% on O (28% on O2) and 14% on K (14% on K1). Under 40 cm⁻¹ the fit can be off by tens of cm⁻¹, and can hide a weak instability. A mode can be low because its atoms are heavy, so these shares needn't show which atom is held most loosely.", "At 600 K its phonons are strongly damped. Heat then also shifts their frequencies, which is left out, and can change the value by a third or more. The widths and the four-phonon share may be too high, and the conductivity too low, since the crystal has stiff bonds, with phonons up to 972 cm⁻¹, and where such bonds swing, as in a molecular ion, this method can overstate four-phonon scattering.", "A separate calculation of its harmonic spectrum, by frozen waves, found no imaginary mode at its own wavevectors."]}, "run_times": {"this_property": ["Drawing of randomly displaced supercells: 2 s on 4 vCPUs (AMD EPYC).", "r²SCAN single point, 44 runs: from 10 s (78 atoms, 4 k-points) to 32 s (130 atoms, 4 k-points) on 16 vCPUs, summing to 12 min.", "r²SCAN single point, 6 runs (78 atoms, 2 k-points): 25 to 29 s each on 4 vCPUs (AMD EPYC), summing to 2.6 min.", "r²SCAN DFPT permittivity and Born charges with their ground state (26 atoms, 32 k-points, further k-points of its own for the field's response): 20 s on 16 vCPUs (AMD EPYC).", "phono3py and FourPhonon, phonon Boltzmann transport with three-phonon scattering and randomly sampled four-phonon processes, after a fit of force constants to given forces (26 atoms, 243 three-phonon q-points): 2.5 min on 16 vCPUs (AMD EPYC).", "Together these used 4.1 vCPU-hours."]}}